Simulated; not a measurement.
{"formula": "RhVO4", "space_group": "I4_1md", "property": "spin–orbit splittings at the band edges", "method": {"name": "r²SCAN with spin–orbit coupling", "program": "dft", "known_error": "In our tests on 11 semiconductors with no atom heavier than tellurium, r²SCAN's split-off energies were typically 5% under the measured ones (in Carrier and Wei, arXiv:cond-mat/0403409), while its gaps are usually too narrow, and its spin splittings have had only one test against measurement (Sakano et al., arXiv:1205.3005)."}, "notes": ["The bands, and so the gap, were made self-consistent with spin–orbit coupling, with no atom moved.", "Coordinates of k are in the reciprocal axes of the conventional cell."], "caution": "The crystal's structure or ground state is in some doubt; see the notes after the results.", "values": {"r²SCAN_gap_without_the_coupling_eV": 0.37, "r²SCAN_gap_with_the_coupling_eV": 0.36, "valence_top_at": "near k = (0, 0, 0.67)", "conduction_bottom_at": "near k = (0, 0, 0.79)", "valence_spin_splitting_meV": 0, "conduction_spin_splitting_meV": 0}, "structure": {"cell": {"a": 6.483, "c": 5.781}, "sites": [["Rh", "4a", 0, 0, 0], ["V", "4a", 0, 0, 0.5186], ["O", "8b", 0, 0.3096, 0.5218], ["O", "8b", 0, 0.299, 0.9826]], "relaxed_in": "r²SCAN", "starting_structure": "a calculated one from the Alexandria database"}, "ground_state": {"method": "r²SCAN", "program": "dft", "energy_above_hull_meV_per_atom": 24, "magnetic_order": "none"}, "notes_on_the_results": {"notes": ["Without the coupling, neither edge is a threefold level that lies clear of the other bands, so no split-off energy is given.", "Spins at the valence edge: the band's two branches lie within 1 meV of each other. The edge is a valley away from the k-points at which time reversal makes them meet, so it has no linear coefficient. Of such points the band comes nearest to the edge at the zone-boundary point k = (0.5, 0, 0.5), 245 meV lower, near which its branches part by 2αk, with α of 0.30 eV Å roughly along [3 0 −1], 0.07 along [0 1 0], and next to nothing at right angles to both.", "Spins at the conduction edge: the band's two branches lie within 1 meV of each other. The edge is a valley away from the k-points at which time reversal makes them meet, so it has no linear coefficient.", "The remaining notes are on the crystal's structure and ground state.", "The crystal lies 24 meV per atom above another structure of this formula, one from our own calculations in space group Cmcm.", "In r²SCAN, a gap as narrow as this crystal's is often half the real one, or less."]}, "run_times": {"this_property": ["r²SCAN+SOC single point with band energies (12 atoms, 5×5×5 k-mesh, with a search for the band edges over many further k-points): 14 s on 16 vCPUs (AMD EPYC)."]}}